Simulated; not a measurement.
{"formula": "CoSi", "space_group": "P2_13", "property": "relaxed structure and ground state", "method": {"name": "PBE", "program": "VASP 6.6.1", "in_general": "The crystal is relaxed with density functional theory in VASP, a plane-wave PAW code, using PBE, a GGA functional, with spin. DFT starts from a learned potential's guess (PET-MAD or PET-OMat) where that lies near the starting structure, and from the starting structure too where the guess goes far. A few collinear magnetic orders are tried wherever a moment survives, and the relaxation keeps the starting symmetry unless such an order lowers it. All this is at 0 K, for perfectly ordered crystals, without zero-point energy, spin–orbit coupling, a Hubbard U or long-range dispersion forces. VASP gives the energies, forces and stresses, and our own optimiser moves the atoms and the cell, with the stress corrected for the finite cutoff."}, "structure": {"cell": {"a": 4.431}, "sites": [["Co", "4a", 0.1049, 0.1049, 0.1049], ["Si", "4a", 0.4068, 0.4068, 0.4068]], "relaxed_in": "PBE", "starting_structure": "a measured one from the Crystallography Open Database", "before_relaxation": {"space_group": "P2_13", "cell": {"a": 4.438}, "sites": [["Co", "4a", 0.11, 0.11, 0.11], ["Si", "4a", 0.407, 0.407, 0.407]]}}, "values": {"volume_Å3_per_atom": 10.88, "density_g_per_cm3": 6.64, "formation_energy_eV_per_atom": -0.604, "band_gap_eV": 0.0, "magnetic_order": "none"}, "measured": ["Measured at an unlisted temperature: a = 4.438 Å (Boren, Arkiv foer Kemi, Mineralogi och Geologi, A 11, 1, 1933; COD 1010036). Cells that old were often given in kX units, and so may be 0.2% too short. The relaxed volume is 0.5% smaller. In the measured cell, the relaxed fractional coordinates put every atom within 0.04 Å of its measured place."], "notes_on_the_results": {"notes": ["Relaxed CoSi: space group P2_13, 8 atoms in the primitive cell, 10.88 Å³ per atom, 6.64 g/cm³", "Neighbours: Co has 7 Si (1 at 2.32, 3 at 2.34 and 3 at 2.43 Å) and 6 Co at 2.73 Å. Si has 7 Co (1 at 2.32, 3 at 2.34 and 3 at 2.43 Å) and 6 Si at 2.74 Å.", "Formation energy: −0.604 eV per atom, from ferromagnetic hcp Co (space group P6_3/mmc) and Si (space group Fd-3m).", "Magnetism: no moments. No lower state came from starting with parallel or opposed spins.", "Band gap (PBE): none, as the valence and conduction bands overlap, by at least 0.21 eV. The density of states at the Fermi level, averaged over about 0.1 eV, is 0.17 per eV per atom."]}, "run_times": {"this_calculation": ["The learned potential PET-OMat, first guess at the structure, which DFT may not use (8 atoms): 12 s on 4 vCPUs (AMD EPYC).", "VASP, PBE single point, 6 runs (8 atoms): from 12 s (250 k-points, light settings) to 40 s (250 k-points, spin-polarised, light settings) on 16 vCPUs, summing to 2.2 min.", "VASP, PBE single point, 4 runs (16 atoms, spin-polarised, light settings): from 73 s to 1.8 min (both of those: 128 k-points) on 32 vCPUs (Intel Xeon), summing to 5.8 min.", "The learned potential PET-OMat, finite-difference Hessian to precondition DFT's relaxation (8 atoms): 11 s on 4 vCPUs (AMD EPYC).", "VASP, PBE relaxation (8 atoms, 250 k-points, 2 steps): 31 s on 16 vCPUs (AMD EPYC).", "VASP, PBE single point with band energies (8 atoms, 500 k-points, bands at 351 k-points): 2.2 min on 16 vCPUs (AMD EPYC).", "Together these used 4.4 vCPU-hours."]}}